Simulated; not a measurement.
{"formula": "Mg3IrPt2", "space_group": "P4/mmm", "property": "relaxed structure and formation energy", "method": {"name": "r²SCAN", "program": "our DFT code", "known_error": "On alloys and other crystals with few anions or none in our tests, it missed measured formation enthalpies by 0.05 eV per atom and volumes by 1.5% on average. Its competing phases and elements may have used any of our builds. Put on one zero, their energies agreed within 0.13 meV per atom in nine of ten, but about one magnetic run in fifty ended in another state."}, "notes": ["A learned potential took the relaxation's first steps, and DFT finished it. No distortion of lower symmetry was looked for, except any that an order of spins or orbitals brings, so the crystal may be unstable against one.", "The values with spin–orbit coupling rest on a further run, with no atom moved. All the others leave it out. In our tests on six compounds, our DFT code and VASP differed by 0.01 eV per atom on average in the coupling's effect on the formation energy.", "The hull is built from a list of measured and predicted phases of these elements, in the same method. Most of those were relaxed by a learned potential and then loosely by DFT, which in a few left the potential's cell as it was.", "In our tests the cohesive energies of 22 transition metals missed by 0.4 eV per atom on average, and a compound carries its elements' errors in proportion.", "The states at the Fermi level are averaged over about 0.1 eV.", "A label such as Mg1 counts that element's sites, in the structure's order.", "The formation energy is relative to hcp Mg, fcc Ir and fcc Pt."], "values": {"formation_energy_eV_per_atom": -0.713, "energy_above_hull_meV_per_atom": 28, "cohesive_energy_eV_per_atom": 4.65, "band_gap_eV": 0.0, "states_at_fermi_level_per_eV_per_atom": 0.28, "unenhanced_sommerfeld_coefficient_mJ_per_K2_per_mol_of_atoms": 0.67, "density_g_per_cm3": 11.99, "volume_Å3_per_atom": 15.13, "magnetic_order": "none", "formation_energy_with_spin_orbit_eV_per_atom": -0.679, "band_gap_with_spin_orbit_eV": 0.0, "states_at_fermi_level_with_spin_orbit_per_eV_per_atom": 0.3, "dimensions_of_bonding": 3, "is_polar": false, "nearest_neighbours_Å": {"Mg–Ir": 2.67, "Mg–Pt": 2.71}, "neighbours": {"Mg1": "8 Pt at 2.71 Å and 6 Mg (4 at 3.13 and 2 at 3.14 Å)", "Mg2": "4 Ir at 2.67 Å, 4 Pt at 2.72 Å and 6 Mg (1 at 2.97, 4 at 3.13 and 1 at 3.14 Å)", "Ir": "8 Mg at 2.67 Å, 2 Pt at 3.07 Å and 4 Ir at 3.13 Å", "Pt": "8 Mg (4 at 2.71 and 4 at 2.72 Å), 1 Ir at 3.07 Å and 5 Pt (1 at 3.10 and 4 at 3.13 Å)"}, "lowest_mixture_of_other_formulas": [{"formula": "MgPt", "space_group": "P4/mmm", "share_of_atoms": 0.667, "formation_energy_eV_per_atom": -0.912, "structure_is_by_analogy": true}, {"formula": "MgIr", "space_group": "Cmce", "share_of_atoms": 0.333, "formation_energy_eV_per_atom": -0.401, "structure_is_from": "the Materials Project"}], "energy_above_that_mixture_meV_per_atom": 28}, "structure": {"cell": {"a": 3.134, "c": 9.245}, "sites": [["Mg", "1a", 0, 0, 0], ["Mg", "2g", 0, 0, 0.3394], ["Ir", "1d", 0.5, 0.5, 0.5], ["Pt", "2h", 0.5, 0.5, 0.1679]], "relaxed_in": "r²SCAN", "before_relaxation": {"source": "a calculated one from the Alexandria database", "space_group": "P4/mmm", "cell": {"a": 3.164, "c": 9.335}, "sites": [["Mg", "1a", 0, 0, 0], ["Mg", "2g", 0, 0, 0.3405], ["Ir", "1d", 0.5, 0.5, 0.5], ["Pt", "2h", 0.5, 0.5, 0.1681]]}}, "notes_on_the_results": {"notes": ["Another structure of this formula, one built by analogy with a form of Mg₃IrPd₂, in space group Cmmm, lies 10 meV per atom below the crystal. That structure has a formation energy of −0.724 eV per atom and 15.1 Å³ per atom, and is listed with 12 atoms in its primitive cell. On its own mesh of k-points, that structure's gap is zero in r²SCAN.", "No lower state came from starting with parallel or opposed spins."]}, "run_times": {"relaxation_and_ground_state": ["The learned potential PET-MAD, first guess at the structure, which DFT may not use (6 atoms): 13 s on 4 vCPUs (AMD EPYC).", "Our DFT code, r²SCAN single point, 12 runs: from 7 s (6 atoms, 392 k-points, light settings) to 25 s (12 atoms, 200 k-points, spin-polarised, light settings) on 4 vCPUs (Intel Xeon), summing to 3.1 min.", "Our DFT code, r²SCAN relaxation (6 atoms, 392 k-points, 6 steps): 24 s on 4 vCPUs (Intel Xeon).", "Our DFT code, r²SCAN relaxation (6 atoms, 968 k-points, 4 steps): 7 s on 16 vCPUs (Intel Xeon).", "Our DFT code, r²SCAN single point with band energies (6 atoms, 486 k-points, bands at 234 k-points): 15 s on 4 vCPUs (Intel Xeon).", "Our DFT code, r²SCAN single point with density of states (6 atoms, 200 k-points, 1,600-point k-mesh for the density of states): 10 s on 4 vCPUs (Intel Xeon).", "Our DFT code, r²SCAN+SOC single point with density of states (6 atoms, 200 k-points, 1,600-point k-mesh for the density of states): 17 s on 16 vCPUs (Intel Xeon).", "Together these used 23 vCPU-minutes."]}}